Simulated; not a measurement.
{"formula": "MnB4", "space_group": "Pnnm", "property": "orbital make-up of the electronic states", "method": {"name": "r²SCAN, with Löwdin's projections of the states", "program": "our DFT code", "known_error": "In our tests on 61 crystals, our DFT code and VASP agreed within 0.05 eV on a centre and 1 point on a share nine times in ten, but another choice of orbitals often changes a share by 10 to 60% of itself, and typically moves a centre by 0.1 eV, or by 0.3 for an early metal's d and 0.7 for a metal's p."}, "notes": ["Our DFT code projects the states on free atoms' orbitals, made orthogonal by Löwdin's method, and our own script averages over energy, so counts and shares are approximate.", "A shell's centre is the mean energy of the middle 80% of its filled states, over all its element's atoms, and its marks are the means around their 10% and 90% points. Its count includes its share of the bonds, so a formally empty shell has one too.", "Energies are from the Fermi level, and states are counted down to −12 eV, or −17 for B 2p. A shell may have gaps between its marks, so its centre is a mean and needn't be a level. Weight in a distant band can pull a mark far out, and the centre too.", "Densities of states are of both spins, and are converged to about 5%, except beside narrow peaks and in dips. Those at the Fermi level are averaged over about 0.1 eV, so beside a steep edge they take in its tail.", "The rest of the states lies in shells that aren't named, such as most elements' outer s, or in no orbital, as between the atoms. Most metals' empty p shells aren't projected on, so their neighbours' counts and shares take in part of that weight.", "The remaining notes are on the crystal's structure and ground state.", "r²SCAN can give a metal moments that are too large, or that the real one lacks, and can choose the wrong order."], "values": {"filled_shells": {"Mn 3d": {"electrons_per_atom": 5.9, "centre_eV": -3.14, "lower_mark_eV": -6.9, "upper_mark_eV": -0.9}, "B 2p": {"electrons_per_atom": 2.4, "centre_eV": -6.2, "lower_mark_eV": -11.6, "upper_mark_eV": -2.7}}, "states_at_the_fermi_level_per_eV_per_atom": 0.055, "mean_states_per_eV_per_atom_in_ranges_from_the_fermi_level": {"−1.5 to 0 eV": 0.22, "−0.3 to 0 eV": 0.079, "0 to 0.3 eV": 0.051, "0 to 1.5 eV": 0.3}, "shares_at_the_fermi_level_percent": {"Mn 3d": 60, "B 2p": 38, "the rest": 3}, "states_at_the_fermi_level_per_eV_per_atom_of_its_element": {"Mn 3d": 0.16, "B 2p": 0.026}}, "structure": {"cell": {"a": 4.594, "b": 5.336, "c": 2.938}, "sites": [["Mn", "2a", 0, 0, 0], ["B", "4g", 0.1665, 0.3691, 0], ["B", "4g", 0.2345, 0.6835, 0]], "relaxed_in": "r²SCAN", "starting_structure": "a calculated one from the Materials Project"}, "ground_state": {"method": "r²SCAN", "program": "our DFT code", "energy_above_hull_meV_per_atom": 0, "magnetic_order": "antiferromagnetic"}, "notes_on_the_results": {"notes": ["Within 1.5 eV of the Fermi level the density of states, per eV and atom and averaged over about 0.1 eV, is highest (0.50) at +1.05 eV. Within 1.5 eV of the Fermi level it is lowest (0.050) at +0.10 eV."]}, "run_times": {"this_property": ["Our DFT code, r²SCAN single point with density of states (10 atoms, 672 k-points, 3,696-point k-mesh for the density of states, spin-polarised): 68 s on 16 vCPUs (AMD EPYC)."]}}